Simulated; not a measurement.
{"formula": "LaWN3", "space_group": "R3c", "property": "dielectric response", "method": {"name": "r²SCAN perturbation theory, at 0 K", "program": "dft", "known_error": "In our tests against measurements, in r²SCAN, electronic permittivities over 5, in transition metals' compounds, were typically 16% too high (12 crystals), and static ones over 40 were from 6 to 130% too high, the largest worst (8, mostly measured at room temperature)."}, "notes": ["In our tests on crystals that have gaps under 1.5 eV and no Pb or Bi, the electronic permittivity was up to 40% off.", "The indices and the reflectance, at normal incidence, hold well below the gap and above the vibrations, and the polarisability is by Clausius and Mossotti's relation. A single permittivity is a mean over directions, and the single index and the reflectance follow from the mean electronic permittivity. The principal indices are listed lowest first, and the birefringence is their spread.", "Tensors have x along a and y in the plane of a and b, and a Born tensor is that of the atom at its site's listed position, with a row for each direction of the field.", "The listed frequencies are harmonic, at Γ and transverse, with each degenerate set given once. Stability away from Γ wasn't calculated.", "The static permittivity is for a cell that keeps its shape, so it leaves out any part from a piezoelectric strain.", "The values leave out spin–orbit coupling.", "The remaining notes are on the crystal's structure and ground state.", "The gap in r²SCAN is typically 20 to 30% too narrow, by our tests."], "caution": "Some of these results are doubtful; see the notes after them.", "structure": {"cell": {"a": 5.681, "c": 13.925}, "sites": [["La", "6a", 0, 0, 0], ["W", "6a", 0, 0, 0.2479], ["N", "18b", 0.0006, 0.4511, 0.0186]], "relaxed_in": "r²SCAN", "starting_structure": "a calculated one from the Materials Project"}, "values": {"static_permittivity": 73.5, "electronic_permittivity": 11.5, "ionic_permittivity": 62.1, "refractive_index": 3.39, "principal_refractive_indices": [3.107, 3.521, 3.521], "birefringence": 0.414, "reflectance_below_the_gap": 0.296, "electronic_polarisability_Å3_per_formula_unit": 12.0, "static_permittivity_tensor": [[94.5, 0, 0], [0, 94.5, 0], [0, 0, 31.5]], "electronic_permittivity_tensor": [[12.4, 0, 0], [0, 12.4, 0], [0, 0, 9.65]], "born_charges_e": [{"site": "La", "mean": 4.44, "tensor": [[4.64, -0.48, 0], [0.48, 4.64, 0], [0, 0, 4.05]]}, {"site": "W", "mean": 8.54, "tensor": [[9.85, 0.65, 0], [-0.65, 9.85, 0], [0, 0, 5.91]]}, {"site": "N", "mean": -4.33, "tensor": [[-6.14, -1.21, 1.59], [-1.47, -3.52, 0.74], [1.42, 0.5, -3.32]]}], "infrared_active_frequencies_cm-1": [86, 131, 132, 140, 189, 239, 257, 336, 349, 495, 652, 716, 753], "permittivity_that_each_adds": [13.4, 0.03, 2.44, 6.73, 0.38, 0.0, 31.0, 4.38, 0.8, 0.02, 2.25, 0.15, 0.46], "other_optical_frequencies_cm-1": [130, 235, 333, 499, 983], "highest_polar_longitudinal_frequency_cm-1": 825}, "ground_state": {"method": "r²SCAN", "program": "dft", "energy_above_hull_meV_per_atom": 0, "magnetic_order": "none"}, "notes_on_the_results": {"notes": ["The k-mesh may be coarse for the vibrations. It wasn't refined further, since a small error in their forces would change the static permittivity by under 4%.", "Of the 62.1 that the ions add to the mean permittivity, 31.0 comes from the vibration at 257 cm⁻¹ (kinetic energy 81% N and 17% W), 13.4 from that at 86 cm⁻¹ (86% N) and 6.73 from that at 140 cm⁻¹ (63% La, 26% W and 12% N). The polar vibrations' mean frequency, weighted by what each adds and taken over inverse squares, is 148 cm⁻¹.", "The lowest optical vibration's kinetic energy is 86% N, and the highest one's 99% N."]}, "run_times": {"this_property": ["r²SCAN DFPT Γ-point phonons, permittivity and Born charges with their ground state (10 atoms, 5×5×5 k-mesh, further k-points of its own for the field's response): 27 s on 16 vCPUs (AMD EPYC)."]}}